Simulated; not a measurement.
{"material": "YC₂ on 3C-SiC(110)", "family": "contacts to silicon carbide", "design": {"semiconductor": "3C-SiC", "face": "(110)", "contact": "YC2"}, "name": "YC₂ on 3C-SiC(110)", "semiconductor": "3C-SiC", "semiconductor_face": "(110)", "contact": "YC2", "contact_structure": "relaxed from COD 1532420", "contact_space_group": "I4/mmm", "spin": "none, so any magnetic order is left out", "terminating_element": null, "segregated_element": null, "method": "Periodic cells of alternating semiconductor and contact, each with two interfaces and its own orientation of the contact, which takes the strain. The learned potential PET-MAD chose each cell's endings and arrangement. Our DFT code then relaxed all but the semiconductor's middle in r²SCAN (PAW, 480 eV). A barrier joins r²SCAN's Fermi level to the bulk's HSE06 band edges through the electrostatic potential in that middle, with spin–orbit coupling in the valence edge. It and the interface energy are means of the cell's two interfaces. The interface energy is against the bulk semiconductor and the strained contact, whose strain energy is the learned potential's, at the chemical potentials given, which are in the middle of any range that is left free, and against the pure element for any added atoms. That with no reservoir has each cell at the potentials that favour it least, of those that the two crystals allow. A relaxation has settled once its forces are under 0.12 eV/Å and the next step promises under 0.03 eV, or once they are under 0.35 eV/Å and two steps have gained under 0.03 eV.", "check_against_measurements": {"summary": "This method failed its comparison with measurements on such contacts. Against 8 published barriers of cleanly laid or reacted contacts on bare 6H-SiC, it was 0.39 eV off (root mean square), and 0.18 eV too high on average. Seven more, on oxygen-covered 3C-SiC, were 0.71 eV too low. Over all 15, the difference between two contacts was 0.51 eV off, which is worse than the 0.41 eV of predicting none, and had the right sign in only 12 of 23 pairs that differ by 0.2 eV or more. Most compounds, and interface energies, are unchecked. The calculated gaps are 0.11 to 0.14 eV under the measured ones in Hara's thesis (Kyoto University). So these values are this method's, and aren't known to be a real contact's.", "properties": {}}, "notes": ["every interface is clean and at 0 K; the search lets the outer 3 to 4 Å of each crystal mix, which for a reactive metal can take up most or all of the contact, as that may be only 11 Å thick", "the search is short and can miss the lowest arrangement, and the barriers have no image lowering or band bending", "the k-mesh is shifted to leave out the zone's centre, so states at a band's very edge aren't sampled; a negative barrier means that the Fermi level lies in the band, and its size is rough", "VASP supplied the band edges' small steps from the k-mesh to the true extrema, and the spin–orbit shift"], "electron_barrier_eV": 0.94, "hole_barrier_eV": 1.29, "hse06_band_gap_eV": 2.22, "interface_energy_J_per_m2": 1.97, "interface_energy_with_no_reservoir_J_per_m2": 2.29, "values_are": "means over the cells", "cells_without_a_result": 0, "barrier_standard_error_eV": 0.19, "barrier_standard_error_is": "from the 0.27 eV by which such a contact's cells usually scatter", "chemical_potentials_against_the_elements_eV": {"Si": -0.38, "C": -0.34, "Y": -0.67}, "cells": [{"contact_face": "(112)", "contact_strains_percent": [2.6, -6.7], "area_angstrom2": 40.2, "formula": "C61Si41Y12", "electron_barrier_eV": 0.97, "hole_barrier_eV": 1.26, "interface_energy_J_per_m2": 1.89, "k_mesh": [6, 4, 1], "largest_force_eV_per_angstrom": 0.053, "relaxation_settled": true, "thickest_mixed_layer_angstrom": 0.0, "contact_atoms": 34, "contact_atoms_over_3.6_angstrom_from_the_semiconductors": 20, "structure_from_the_learned_potential": {"lattice_angstrom": [[3.079, 4.354, 0.0], [-6.157, 4.354, 0.0], [-4.519, 0.077, 33.239]], "species": ["C", "C", "Y", "Y", "C", "C", "C", "Y", "Y", "C", "C", "Si", "C", "Si", "C", "Si", "C", "Si", "Si", "C", "C", "Si", "Si", "C", "Si", "C", "Si", "C", "Si", "C", "Si", "C", "Si", "C", "Si", "C", "Si", "C", "Si", "C", "Si", "C", "Si", "C", "Si", "C", "Si", "C", "Si", "C", "Si", "C", "Si", "C", "Si", "C", "Si", "C", "Si", "C", "Si", "C", "Si", "C", "Si", "C", "Si", "C", "Si", "C", "Si", "C", "C", "Si", "C", "C", "Si", "Si", "C", "Si", "C", "Si", "Si", "C", "Si", "C", "C", "Si", "C", "Si", "Si", "C", "C", "Y", "Y", "C", "C", "C", "Y", "Y", "C", "C", "C", "C", "Y", "Y", "C", "C", "C", "C", "Y", "Y", "C", "C"], "cartesian_positions_angstrom": [[-4.084, 3.577, -13.22], [-0.903, 1.44, -13.227], [0.16, 3.988, -12.763], [-2.845, 5.958, -12.662], [-4.945, 3.992, -12.348], [-1.55, 2.017, -12.283], [-1.288, 5.048, -10.882], [-3.03, 3.158, -10.806], [0.094, 0.7, -10.558], [-3.706, 5.673, -10.139], [-2.281, 5.677, -10.008], [0.304, 4.41, -9.992], [0.015, 3.158, -8.562], [-4.427, 6.616, -8.515], [-3.066, 7.822, -8.448], [-1.662, 6.638, -8.418], [-3.12, 3.167, -8.423], [-1.641, 2.132, -8.375], [-3.096, 4.319, -6.972], [-1.562, 5.403, -6.961], [-4.576, 5.485, -6.958], [-0.018, 4.316, -6.947], [0.027, 0.062, -6.919], [1.521, 5.411, -6.879], [-1.542, 6.519, -5.399], [-3.09, 3.266, -5.386], [-4.593, 6.543, -5.4], [-3.061, 7.637, -5.385], [-1.559, 2.182, -5.37], [-0.005, 3.253, -5.397], [-3.079, 4.354, -3.848], [-1.539, 5.442, -3.848], [-6.157, 4.354, -3.848], [-4.618, 5.442, -3.848], [0.0, 4.354, -3.848], [-1.539, 1.088, -3.848], [-1.539, 6.531, -2.309], [-3.079, 3.265, -2.309], [-4.618, 6.531, -2.309], [-3.079, 7.619, -2.309], [-1.539, 2.177, -2.309], [0.0, 3.265, -2.309], [-3.079, 4.354, -0.77], [-1.539, 5.442, -0.77], [-6.157, 4.354, -0.77], [-4.618, 5.442, -0.77], [0.0, 4.354, -0.77], [-1.539, 1.088, -0.77], [-1.539, 6.531, 0.77], [-3.079, 3.265, 0.77], [-4.618, 6.531, 0.77], [-3.079, 7.619, 0.77], [-1.539, 2.177, 0.77], [0.0, 3.265, 0.77], [-3.079, 4.354, 2.309], [-1.539, 5.442, 2.309], [-6.157, 4.354, 2.309], [-4.618, 5.442, 2.309], [0.0, 4.354, 2.309], [-1.539, 1.088, 2.309], [-1.539, 6.531, 3.848], [-3.079, 3.265, 3.848], [-4.618, 6.531, 3.848], [-3.079, 7.619, 3.848], [-1.539, 2.177, 3.848], [0.0, 3.265, 3.848], [-3.08, 4.35, 5.402], [-1.542, 5.444, 5.4], [-6.153, 4.352, 5.399], [-4.615, 5.445, 5.402], [-0.003, 4.356, 5.376], [-1.54, 1.082, 5.372], [-0.004, 3.255, 6.891], [-1.546, 2.175, 6.901], [-3.085, 3.266, 6.936], [-3.068, 7.631, 6.944], [1.552, 2.183, 6.954], [-1.547, 6.527, 6.966], [1.544, 5.396, 8.408], [-0.032, 4.356, 8.396], [-1.562, 5.423, 8.517], [-6.117, 4.354, 8.519], [-3.091, 4.33, 8.528], [-4.598, 5.467, 8.536], [-1.614, 2.171, 9.878], [-0.028, 3.256, 9.899], [-3.119, 3.196, 9.972], [1.601, 2.328, 10.012], [-3.02, 7.68, 10.052], [-1.579, 6.495, 10.14], [0.046, 4.418, 11.341], [-1.315, 5.503, 11.885], [-4.508, 6.536, 11.943], [-0.19, 0.554, 12.138], [-3.005, 3.322, 12.29], [0.982, 3.204, 12.56], [-1.457, 1.894, 13.788], [-4.685, 4.043, 13.826], [-3.563, 6.514, 14.185], [-0.288, 4.489, 14.213], [-2.154, 2.506, 14.688], [-5.411, 4.59, 14.743], [1.272, 3.229, 15.847], [-1.83, 5.466, 15.803], [-3.728, 3.514, 16.327], [-0.645, 1.358, 16.368], [0.545, 3.792, 16.75], [-2.556, 5.95, 16.75], [-5.18, 4.575, 17.98], [-2.143, 2.396, 18.024], [-0.933, 4.788, 18.378], [-3.998, 7.019, 18.406], [0.219, 0.749, 18.893], [-2.852, 2.891, 18.982]]}, "structure_relaxed_in_r2scan": {"lattice_angstrom": [[3.079, 4.354, 0.0], [-6.157, 4.354, 0.0], [-4.502, 0.073, 33.182]], "species": ["C", "C", "Y", "Y", "C", "C", "C", "Y", "Y", "C", "C", "Si", "C", "Si", "C", "Si", "C", "Si", "Si", "C", "C", "Si", "Si", "C", "Si", "C", "Si", "C", "Si", "C", "Si", "C", "Si", "C", "Si", "C", "Si", "C", "Si", "C", "Si", "C", "Si", "C", "Si", "C", "Si", "C", "Si", "C", "Si", "C", "Si", "C", "Si", "C", "Si", "C", "Si", "C", "Si", "C", "Si", "C", "Si", "C", "Si", "C", "Si", "C", "Si", "C", "C", "Si", "C", "C", "Si", "Si", "C", "Si", "C", "Si", "Si", "C", "Si", "C", "C", "Si", "C", "Si", "Si", "C", "C", "Y", "Y", "C", "C", "C", "Y", "Y", "C", "C", "C", "C", "Y", "Y", "C", "C", "C", "C", "Y", "Y", "C", "C"], "cartesian_positions_angstrom": [[-4.072, 3.606, -13.221], [-0.915, 1.441, -13.176], [0.148, 4.005, -12.751], [-2.821, 5.992, -12.63], [-4.942, 3.993, -12.334], [-1.583, 2.061, -12.273], [-1.268, 5.057, -10.886], [-3.062, 3.189, -10.772], [0.126, 0.736, -10.545], [-3.679, 5.654, -10.157], [-2.253, 5.704, -10.021], [0.333, 4.407, -9.988], [0.018, 3.16, -8.57], [-4.423, 6.617, -8.497], [-3.057, 7.822, -8.453], [-1.652, 6.64, -8.408], [-3.11, 3.17, -8.414], [-1.636, 2.13, -8.378], [-3.096, 4.323, -6.962], [-1.561, 5.403, -6.961], [-4.577, 5.487, -6.956], [-0.015, 4.316, -6.942], [0.028, 0.06, -6.917], [1.526, 5.41, -6.879], [-1.54, 6.52, -5.395], [-3.091, 3.266, -5.383], [-4.594, 6.544, -5.398], [-3.059, 7.637, -5.385], [-1.562, 2.18, -5.37], [-0.007, 3.251, -5.397], [-3.079, 4.354, -3.848], [-1.539, 5.442, -3.848], [-6.157, 4.354, -3.848], [-4.618, 5.442, -3.848], [0.0, 4.354, -3.848], [-1.539, 1.088, -3.848], [-1.539, 6.531, -2.309], [-3.079, 3.265, -2.309], [-4.618, 6.531, -2.309], [-3.079, 7.619, -2.309], [-1.539, 2.177, -2.309], [0.0, 3.265, -2.309], [-3.079, 4.354, -0.77], [-1.539, 5.442, -0.77], [-6.157, 4.354, -0.77], [-4.618, 5.442, -0.77], [0.0, 4.354, -0.77], [-1.539, 1.088, -0.77], [-1.539, 6.531, 0.77], [-3.079, 3.265, 0.77], [-4.618, 6.531, 0.77], [-3.079, 7.619, 0.77], [-1.539, 2.177, 0.77], [0.0, 3.265, 0.77], [-3.079, 4.354, 2.309], [-1.539, 5.442, 2.309], [-6.157, 4.354, 2.309], [-4.618, 5.442, 2.309], [0.0, 4.354, 2.309], [-1.539, 1.088, 2.309], [-1.539, 6.531, 3.848], [-3.079, 3.265, 3.848], [-4.618, 6.531, 3.848], [-3.079, 7.619, 3.848], [-1.539, 2.177, 3.848], [0.0, 3.265, 3.848], [-3.083, 4.348, 5.399], [-1.543, 5.44, 5.401], [-6.154, 4.351, 5.397], [-4.617, 5.445, 5.403], [-0.006, 4.352, 5.374], [-1.544, 1.079, 5.372], [-0.011, 3.248, 6.896], [-1.553, 2.168, 6.897], [-3.089, 3.263, 6.937], [-3.071, 7.628, 6.943], [1.548, 2.184, 6.95], [-1.55, 6.526, 6.961], [1.538, 5.389, 8.406], [-0.042, 4.346, 8.398], [-1.566, 5.421, 8.517], [-6.124, 4.351, 8.511], [-3.094, 4.331, 8.518], [-4.605, 5.464, 8.532], [-1.62, 2.16, 9.873], [-0.037, 3.247, 9.92], [-3.112, 3.2, 9.968], [1.6, 2.324, 9.998], [-3.02, 7.684, 10.063], [-1.572, 6.5, 10.13], [0.128, 4.484, 11.297], [-1.275, 5.502, 11.892], [-4.464, 6.55, 11.952], [-0.142, 0.638, 12.182], [-3.014, 3.39, 12.277], [1.098, 3.275, 12.556], [-1.434, 1.996, 13.753], [-4.674, 4.032, 13.858], [-3.568, 6.536, 14.183], [-0.285, 4.565, 14.146], [-2.171, 2.56, 14.66], [-5.422, 4.616, 14.742], [1.263, 3.261, 15.829], [-1.807, 5.47, 15.803], [-3.731, 3.524, 16.272], [-0.644, 1.398, 16.315], [0.529, 3.823, 16.723], [-2.549, 5.961, 16.731], [-5.16, 4.595, 17.931], [-2.13, 2.39, 17.99], [-0.924, 4.79, 18.404], [-3.981, 7.049, 18.402], [0.242, 0.787, 18.834], [-2.86, 2.905, 18.919]]}}, {"contact_face": "(001)", "contact_strains_percent": [4.2, -4.8], "area_angstrom2": 67.0, "formula": "C111Si70Y25", "electron_barrier_eV": 0.91, "hole_barrier_eV": 1.32, "interface_energy_J_per_m2": 2.05, "rough_electron_barriers_at_the_semiconductors_upper_and_lower_faces_from_the_field_in_its_middle_eV": [1.25, 0.56], "k_mesh": [6, 2, 1], "largest_force_eV_per_angstrom": 0.062, "relaxation_settled": true, "thickest_mixed_layer_angstrom": 0.0, "contact_atoms": 67, "contact_atoms_over_3.6_angstrom_from_the_semiconductors": 45, "structure_from_the_learned_potential": {"lattice_angstrom": [[3.079, 4.354, 0.0], [-9.236, 8.707, 0.0], [2.869, 0.711, 36.637]], "species": ["C", "C", "C", "C", "C", "C", "C", "C", "Y", "Y", "C", "Y", "Y", "Y", "C", "C", "C", "C", "C", "Si", "C", "C", "C", "C", "Si", "Si", "Si", "Si", "C", "Si", "Si", "Si", "C", "C", "Si", "C", "C", "Si", "Si", "C", "C", "C", "C", "Si", "Si", "Si", "C", "Si", "Si", "C", "Si", "C", "Si", "C", "Si", "C", "Si", "C", "Si", "C", "Si", "C", "Si", "C", "Si", "C", "Si", "C", "Si", "C", "Si", "C", "Si", "C", "Si", "C", "Si", "C", "Si", "C", "Si", "C", "Si", "C", "Si", "C", "Si", "C", "Si", "C", "Si", "C", "Si", "C", "Si", "C", "Si", "C", "Si", "C", "Si", "C", "Si", "C", "Si", "C", "Si", "C", "Si", "C", "Si", "C", "Si", "C", "Si", "C", "Si", "C", "Si", "C", "Si", "C", "Si", "C", "Si", "C", "Si", "C", "C", "Si", "Si", "Si", "C", "C", "C", "Si", "Si", "C", "C", "C", "Si", "C", "Si", "Si", "C", "C", "Si", "Si", "C", "Si", "C", "Si", "Si", "Si", "C", "Si", "C", "C", "C", "C", "C", "Y", "Y", "Y", "Y", "Y", "C", "C", "C", "C", "C", "Y", "Y", "Y", "Y", "Y", "C", "C", "C", "C", "C", "C", "C", "C", "C", "C", "Y", "Y", "Y", "Y", "Y", "C", "C", "C", "C", "C", "C", "C", "C", "C", "C", "Y", "Y", "Y", "Y", "Y"], "cartesian_positions_angstrom": [[-8.247, 9.182, -14.915], [-4.572, 9.919, -14.838], [-0.408, 7.264, -14.739], [-4.046, 6.326, -14.684], [0.318, 3.835, -14.786], [-6.125, 7.774, -12.919], [-6.581, 11.508, -12.758], [-1.224, 1.692, -12.68], [0.268, 3.86, -12.475], [-8.06, 9.329, -12.552], [-1.859, 4.973, -12.524], [-0.521, 7.272, -12.439], [-4.452, 9.93, -12.419], [-3.971, 6.356, -12.247], [-2.676, 8.348, -12.033], [-6.154, 7.889, -11.633], [-6.445, 11.889, -11.536], [-1.413, 1.607, -11.405], [-1.766, 4.57, -11.137], [-2.955, 8.806, -10.186], [1.436, 5.418, -10.093], [-7.824, 9.668, -10.025], [-4.607, 9.743, -9.994], [-4.538, 5.527, -9.957], [-6.176, 8.751, -9.966], [-6.228, 12.944, -9.943], [-3.105, 4.496, -9.841], [-0.403, 4.728, -9.716], [-2.994, 7.623, -8.58], [1.461, 2.117, -8.556], [-4.612, 10.83, -8.52], [-4.574, 6.588, -8.486], [-0.062, 3.304, -8.508], [-6.169, 7.601, -8.483], [-1.547, 2.194, -8.466], [-6.219, 11.875, -8.468], [-3.027, 3.304, -8.438], [-1.467, 6.521, -8.401], [-3.044, 8.719, -6.979], [1.536, 5.426, -6.961], [-7.738, 9.782, -6.959], [-4.597, 5.48, -6.929], [-4.614, 9.779, -6.943], [-6.168, 8.701, -6.946], [-6.17, 13.014, -6.939], [-0.008, 4.348, -6.899], [-1.522, 5.454, -6.868], [-3.074, 4.398, -6.879], [-4.614, 10.869, -5.399], [-6.166, 7.624, -5.395], [-1.54, 6.553, -5.358], [-3.07, 3.268, -5.383], [-4.617, 6.547, -5.387], [-3.071, 7.636, -5.408], [-7.701, 10.862, -5.401], [-6.166, 11.956, -5.394], [-1.538, 2.171, -5.39], [0.003, 3.252, -5.389], [-6.157, 8.708, -3.848], [-4.618, 9.796, -3.848], [-3.079, 4.354, -3.848], [-1.539, 5.442, -3.848], [-3.079, 8.708, -3.848], [-4.618, 5.442, -3.848], [-9.236, 8.708, -3.848], [-7.696, 9.796, -3.848], [0.0, 4.354, -3.848], [1.539, 5.442, -3.848], [-4.618, 10.884, -2.309], [-6.157, 7.619, -2.309], [-1.539, 6.531, -2.309], [-3.079, 3.265, -2.309], [-4.618, 6.531, -2.309], [-3.079, 7.619, -2.309], [-7.696, 10.884, -2.309], [-6.157, 11.973, -2.309], [-1.539, 2.177, -2.309], [0.0, 3.265, -2.309], [-6.157, 8.708, -0.77], [-4.618, 9.796, -0.77], [-3.079, 4.354, -0.77], [-1.539, 5.442, -0.77], [-3.079, 8.708, -0.77], [-4.618, 5.442, -0.77], [-9.236, 8.708, -0.77], [-7.696, 9.796, -0.77], [0.0, 4.354, -0.77], [1.539, 5.442, -0.77], [-4.618, 10.884, 0.77], [-6.157, 7.619, 0.77], [-1.539, 6.531, 0.77], [-3.079, 3.265, 0.77], [-4.618, 6.531, 0.77], [-3.079, 7.619, 0.77], [-7.696, 10.884, 0.77], [-6.157, 11.973, 0.77], [-1.539, 2.177, 0.77], [0.0, 3.265, 0.77], [-6.157, 8.708, 2.309], [-4.618, 9.796, 2.309], [-3.079, 4.354, 2.309], [-1.539, 5.442, 2.309], [-3.079, 8.708, 2.309], [-4.618, 5.442, 2.309], [-9.236, 8.708, 2.309], [-7.696, 9.796, 2.309], [0.0, 4.354, 2.309], [1.539, 5.442, 2.309], [-4.618, 10.884, 3.848], [-6.157, 7.619, 3.848], [-1.539, 6.531, 3.848], [-3.079, 3.265, 3.848], [-4.618, 6.531, 3.848], [-3.079, 7.619, 3.848], [-7.696, 10.884, 3.848], [-6.157, 11.973, 3.848], [-1.539, 2.177, 3.848], [0.0, 3.265, 3.848], [-6.154, 8.713, 5.4], [-4.613, 9.805, 5.382], [-3.079, 4.346, 5.385], [-1.544, 5.431, 5.378], [-3.064, 8.728, 5.385], [-4.604, 5.464, 5.39], [-9.246, 8.699, 5.404], [-7.7, 9.786, 5.392], [-0.006, 4.335, 5.4], [1.53, 5.429, 5.396], [-3.092, 3.242, 6.897], [-1.55, 6.522, 6.91], [-4.62, 10.901, 6.919], [-4.578, 6.583, 6.923], [-0.016, 3.23, 6.93], [-3.047, 7.676, 6.929], [-6.171, 11.96, 6.946], [1.53, 2.148, 6.951], [-1.557, 2.138, 6.965], [-6.145, 7.633, 6.953], [-1.592, 5.375, 8.425], [-4.608, 9.823, 8.446], [-3.119, 4.309, 8.458], [-4.548, 5.537, 8.466], [-3.015, 8.828, 8.472], [-0.037, 4.298, 8.498], [1.507, 5.369, 8.52], [-7.698, 9.732, 8.508], [3.051, 4.305, 8.535], [-6.125, 8.693, 8.536], [-3.165, 3.138, 9.837], [-1.652, 6.578, 9.843], [-0.09, 3.173, 9.952], [-4.584, 10.976, 9.937], [1.47, 2.224, 9.987], [-4.407, 6.74, 9.962], [-2.974, 7.856, 10.006], [-1.66, 2.16, 10.084], [-6.183, 11.911, 10.07], [-6.071, 7.598, 10.139], [-2.359, 5.546, 11.557], [-3.691, 5.694, 11.527], [1.199, 5.983, 11.929], [-6.027, 9.452, 11.844], [-0.027, 0.328, 12.032], [-0.404, 4.17, 12.056], [-5.924, 5.676, 12.051], [-0.575, 7.632, 12.144], [-5.518, 9.675, 14.175], [3.14, 4.485, 14.387], [-5.098, 6.067, 14.274], [-0.491, 3.723, 14.438], [-1.09, 7.179, 14.479], [1.049, 5.844, 15.201], [-7.037, 7.54, 15.155], [1.643, 2.315, 15.159], [-3.397, 8.374, 15.22], [-2.697, 4.984, 15.278], [-1.171, 7.118, 15.778], [-0.534, 3.647, 15.737], [3.149, 4.499, 15.696], [-5.46, 9.723, 15.508], [-4.853, 6.222, 15.56], [-3.333, 8.426, 17.549], [-2.709, 4.932, 17.599], [1.003, 5.82, 17.658], [1.623, 2.327, 17.543], [-7.002, 7.54, 17.516], [-5.468, 9.731, 17.974], [-4.845, 6.247, 18.055], [-1.18, 7.116, 18.213], [-0.55, 3.637, 18.186], [3.166, 4.506, 18.13], [-3.302, 8.445, 18.838], [-2.712, 4.922, 18.896], [0.983, 5.816, 18.948], [1.622, 2.35, 18.832], [-6.994, 7.562, 18.805], [-5.455, 9.779, 20.437], [-4.835, 6.271, 20.51], [-1.179, 7.085, 20.667], [-0.547, 3.627, 20.604], [3.169, 4.542, 20.555], [1.612, 2.384, 21.254], [-6.949, 7.642, 21.21], [-3.287, 8.453, 21.25], [-2.707, 4.895, 21.238], [0.985, 5.781, 21.52]]}, "structure_relaxed_in_r2scan": {"lattice_angstrom": [[3.079, 4.354, 0.0], [-9.236, 8.707, 0.0], [2.852, 0.692, 36.625]], "species": ["C", "C", "C", "C", "C", "C", "C", "C", "Y", "Y", "C", "Y", "Y", "Y", "C", "C", "C", "C", "C", "Si", "C", "C", "C", "C", "Si", "Si", "Si", "Si", "C", "Si", "Si", "Si", "C", "C", "Si", "C", "C", "Si", "Si", "C", "C", "C", "C", "Si", "Si", "Si", "C", "Si", "Si", "C", "Si", "C", "Si", "C", "Si", "C", "Si", "C", "Si", "C", "Si", "C", "Si", "C", "Si", "C", "Si", "C", "Si", "C", "Si", "C", "Si", "C", "Si", "C", "Si", "C", "Si", "C", "Si", "C", "Si", "C", "Si", "C", "Si", "C", "Si", "C", "Si", "C", "Si", "C", "Si", "C", "Si", "C", "Si", "C", "Si", "C", "Si", "C", "Si", "C", "Si", "C", "Si", "C", "Si", "C", "Si", "C", "Si", "C", "Si", "C", "Si", "C", "Si", "C", "Si", "C", "Si", "C", "Si", "C", "C", "Si", "Si", "Si", "C", "C", "C", "Si", "Si", "C", "C", "C", "Si", "C", "Si", "Si", "C", "C", "Si", "Si", "C", "Si", "C", "Si", "Si", "Si", "C", "Si", "C", "C", "C", "C", "C", "Y", "Y", "Y", "Y", "Y", "C", "C", "C", "C", "C", "Y", "Y", "Y", "Y", "Y", "C", "C", "C", "C", "C", "C", "C", "C", "C", "C", "Y", "Y", "Y", "Y", "Y", "C", "C", "C", "C", "C", "C", "C", "C", "C", "C", "Y", "Y", "Y", "Y", "Y"], "cartesian_positions_angstrom": [[-8.278, 9.156, -14.93], [-4.588, 9.916, -14.836], [-0.402, 7.295, -14.778], [-4.05, 6.348, -14.697], [0.294, 3.84, -14.753], [-6.142, 7.769, -12.912], [-6.6, 11.505, -12.743], [-1.243, 1.713, -12.641], [0.276, 3.865, -12.43], [-8.099, 9.29, -12.595], [-1.866, 4.984, -12.485], [-0.53, 7.266, -12.483], [-4.49, 9.938, -12.424], [-4.014, 6.374, -12.258], [-2.73, 8.35, -12.057], [-6.163, 7.911, -11.63], [-6.448, 11.914, -11.526], [-1.432, 1.589, -11.372], [-1.794, 4.615, -11.128], [-2.982, 8.806, -10.185], [1.463, 5.419, -10.066], [-7.82, 9.684, -10.031], [-4.621, 9.749, -9.994], [-4.567, 5.524, -9.98], [-6.184, 8.756, -9.947], [-6.208, 12.943, -9.937], [-3.251, 4.303, -9.958], [-0.405, 4.754, -9.693], [-2.991, 7.603, -8.586], [1.466, 2.125, -8.556], [-4.608, 10.833, -8.518], [-4.564, 6.564, -8.502], [-0.056, 3.307, -8.501], [-6.158, 7.594, -8.481], [-1.547, 2.211, -8.45], [-6.213, 11.878, -8.459], [-3.014, 3.322, -8.405], [-1.434, 6.529, -8.408], [-3.042, 8.711, -6.984], [1.536, 5.428, -6.956], [-7.733, 9.782, -6.958], [-4.598, 5.474, -6.932], [-4.61, 9.776, -6.946], [-6.164, 8.698, -6.949], [-6.167, 13.019, -6.937], [-0.009, 4.351, -6.893], [-1.52, 5.464, -6.861], [-3.065, 4.408, -6.879], [-4.611, 10.867, -5.4], [-6.164, 7.623, -5.396], [-1.538, 6.554, -5.356], [-3.069, 3.272, -5.38], [-4.618, 6.543, -5.39], [-3.072, 7.633, -5.409], [-7.699, 10.861, -5.401], [-6.163, 11.955, -5.394], [-1.539, 2.174, -5.388], [0.004, 3.252, -5.386], [-6.157, 8.708, -3.848], [-4.618, 9.796, -3.848], [-3.079, 4.354, -3.848], [-1.539, 5.442, -3.848], [-3.079, 8.708, -3.848], [-4.618, 5.442, -3.848], [-9.236, 8.708, -3.848], [-7.696, 9.796, -3.848], [0.0, 4.354, -3.848], [1.539, 5.442, -3.848], [-4.618, 10.884, -2.309], [-6.157, 7.619, -2.309], [-1.539, 6.531, -2.309], [-3.079, 3.265, -2.309], [-4.618, 6.531, -2.309], [-3.079, 7.619, -2.309], [-7.696, 10.884, -2.309], [-6.157, 11.973, -2.309], [-1.539, 2.177, -2.309], [0.0, 3.265, -2.309], [-6.157, 8.708, -0.77], [-4.618, 9.796, -0.77], [-3.079, 4.354, -0.77], [-1.539, 5.442, -0.77], [-3.079, 8.708, -0.77], [-4.618, 5.442, -0.77], [-9.236, 8.708, -0.77], [-7.696, 9.796, -0.77], [0.0, 4.354, -0.77], [1.539, 5.442, -0.77], [-4.618, 10.884, 0.77], [-6.157, 7.619, 0.77], [-1.539, 6.531, 0.77], [-3.079, 3.265, 0.77], [-4.618, 6.531, 0.77], [-3.079, 7.619, 0.77], [-7.696, 10.884, 0.77], [-6.157, 11.973, 0.77], [-1.539, 2.177, 0.77], [0.0, 3.265, 0.77], [-6.157, 8.708, 2.309], [-4.618, 9.796, 2.309], [-3.079, 4.354, 2.309], [-1.539, 5.442, 2.309], [-3.079, 8.708, 2.309], [-4.618, 5.442, 2.309], [-9.236, 8.708, 2.309], [-7.696, 9.796, 2.309], [0.0, 4.354, 2.309], [1.539, 5.442, 2.309], [-4.618, 10.884, 3.848], [-6.157, 7.619, 3.848], [-1.539, 6.531, 3.848], [-3.079, 3.265, 3.848], [-4.618, 6.531, 3.848], [-3.079, 7.619, 3.848], [-7.696, 10.884, 3.848], [-6.157, 11.973, 3.848], [-1.539, 2.177, 3.848], [0.0, 3.265, 3.848], [-6.153, 8.714, 5.4], [-4.612, 9.804, 5.381], [-3.075, 4.346, 5.38], [-1.541, 5.429, 5.374], [-3.063, 8.729, 5.382], [-4.602, 5.461, 5.385], [-9.245, 8.696, 5.404], [-7.701, 9.785, 5.397], [-0.003, 4.335, 5.398], [1.533, 5.427, 5.396], [-3.084, 3.241, 6.891], [-1.544, 6.527, 6.895], [-4.616, 10.898, 6.918], [-4.576, 6.581, 6.913], [-0.011, 3.231, 6.928], [-3.044, 7.674, 6.921], [-6.167, 11.952, 6.945], [1.531, 2.147, 6.957], [-1.548, 2.138, 6.962], [-6.143, 7.631, 6.953], [-1.579, 5.384, 8.411], [-4.597, 9.823, 8.446], [-3.106, 4.316, 8.436], [-4.544, 5.532, 8.451], [-3.012, 8.826, 8.464], [-0.028, 4.308, 8.484], [1.522, 5.362, 8.521], [-7.702, 9.727, 8.526], [3.057, 4.288, 8.531], [-6.119, 8.7, 8.529], [-3.144, 3.148, 9.829], [-1.636, 6.596, 9.796], [-0.092, 3.198, 9.947], [-4.571, 10.969, 9.946], [1.445, 2.236, 10.013], [-4.396, 6.736, 9.918], [-2.966, 7.85, 9.999], [-1.651, 2.163, 10.063], [-6.174, 11.881, 10.078], [-6.057, 7.592, 10.152], [-2.369, 5.53, 11.577], [-3.693, 5.646, 11.502], [1.173, 6.002, 11.937], [-6.048, 9.536, 11.797], [-0.078, 0.302, 12.041], [-0.422, 4.135, 12.06], [-5.9, 5.846, 12.059], [-0.679, 7.604, 12.126], [-5.542, 9.725, 14.164], [3.108, 4.549, 14.417], [-5.101, 6.168, 14.318], [-0.516, 3.757, 14.45], [-1.148, 7.221, 14.488], [1.022, 5.909, 15.117], [-7.064, 7.593, 15.232], [1.615, 2.363, 15.229], [-3.409, 8.432, 15.236], [-2.713, 5.021, 15.248], [-1.17, 7.181, 15.791], [-0.548, 3.694, 15.748], [3.121, 4.543, 15.726], [-5.487, 9.773, 15.501], [-4.903, 6.268, 15.611], [-3.342, 8.452, 17.551], [-2.712, 4.977, 17.593], [0.994, 5.854, 17.604], [1.612, 2.365, 17.596], [-7.019, 7.594, 17.573], [-5.466, 9.764, 17.955], [-4.87, 6.285, 18.064], [-1.189, 7.155, 18.194], [-0.557, 3.672, 18.162], [3.161, 4.543, 18.143], [-3.322, 8.46, 18.84], [-2.719, 4.954, 18.886], [0.974, 5.833, 18.895], [1.616, 2.37, 18.884], [-7.003, 7.598, 18.864], [-5.462, 9.792, 20.403], [-4.866, 6.277, 20.499], [-1.201, 7.105, 20.637], [-0.546, 3.642, 20.547], [3.156, 4.569, 20.577], [1.582, 2.394, 21.336], [-6.974, 7.636, 21.291], [-3.31, 8.436, 21.265], [-2.721, 4.892, 21.267], [0.956, 5.797, 21.439]]}}], "notes_on_the_results": {"notes": ["the search could add or remove atoms at the chemical potentials given, as if from a reservoir, and the interface energy includes what that gained; had the two crystals been their only source, with pure elements left over, the same cells would give 2.29 J/m², or less if those elements reacted in turn"]}, "run_times": ["structure search with the learned potential PET-MAD, 2 runs (114 to 206 atoms): 458 to 1,766 s each on 16 vCPUs (AMD EPYC, Intel Xeon).", "r²SCAN relaxation in our DFT code, 2 runs (114 to 206 atoms): 70 to 276 s each on 16 vCPUs (AMD EPYC).", "r²SCAN single point in our DFT code (114 atoms): 243 s on 16 vCPUs (Intel Xeon).", "r²SCAN single point in our DFT code (206 atoms): 160 s on 16 vCPUs (AMD EPYC)."]}